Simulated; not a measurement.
{"formula": "NiSO4", "space_group": "Pnma", "property": "magnetic ground state among collinear orders", "method": {"name": "r²SCAN+U (U = 2.4 eV on Ni)", "program": "dft", "known_error": "On oxides and halides with a U in our tests, it told rightly whether a magnet has a net moment or is an antiferromagnet in 158 of 184, missed measured ordered moments by 0.3 μB on average, and gave an order to 10 of 11 that really have none. Its competing phases and elements may have used any of our builds. Put on one zero, their energies agreed within 0.13 meV per atom in nine of ten, but about one magnetic run in fifty ended in another state."}, "notes": ["The moments are spins alone, and a site's is that within a sphere whose radius is about 0.4 of its atom's shortest bond.", "In our tests on oxides of divalent Mn or Ni, the gap in r²SCAN with a U was mostly too narrow, by up to 1.8 eV."], "caution": "Some of these results are doubtful; see the notes after them.", "values": {"magnetic_order": "antiferromagnetic", "kind_of_order_is_decided_in_this_method": true, "net_moment_μB_per_formula_unit": 0.0, "site_moments_μB": {"Ni": [1.72, -1.72]}, "list_of_orders": [{"order": "the ground state's order (spins opposed in all of the Ni–Ni pairs at 3.25 Å, none at 4.73 Å and none at 4.90 Å)", "energy_meV_per_magnetic_atom": -7.5}, {"order": "spins opposed in none of the Ni–Ni pairs at 3.25 Å, all at 4.73 Å and half at 4.90 Å", "energy_meV_per_magnetic_atom": -6.3}, {"order": "spins opposed in half of the Ni–Ni pairs at 3.25 Å, all at 4.73 Å and half at 4.90 Å", "energy_meV_per_magnetic_atom": -6.1}, {"order": "spins opposed in all of the Ni–Ni pairs at 3.25 Å, none at 4.73 Å and half at 4.90 Å", "energy_meV_per_magnetic_atom": -5.7}, {"order": "parallel spins", "energy_meV_per_magnetic_atom": 0}]}, "structure": {"cell": {"a": 8.58, "b": 6.508, "c": 4.735}, "sites": [["Ni", "4a", 0, 0, 0], ["S", "4c", 0.1782, 0.25, 0.4775], ["O", "4c", 0.1262, 0.25, 0.7787], ["O", "4c", 0.3537, 0.25, 0.4557], ["O", "8d", 0.1245, 0.0614, 0.3421]], "relaxed_in": "r²SCAN+U (U = 2.4 eV on Ni)", "starting_structure": "a guess, made by putting other elements into another crystal's structure, and relaxing or resizing it with learned potentials"}, "ground_state": {"method": "r²SCAN+U", "program": "dft", "energy_above_hull_meV_per_atom": 8}, "notes_on_the_results": {"notes": ["By their coarse meshes of k-points, the list's energies can be several meV off.", "The crystal lies 8 meV per atom above another structure of this formula, a measured one (COD 2310561) in space group Cmcm.", "Spins are opposed in all of the Ni–Ni pairs at 3.25 Å. The spins form alternating (010) layers, 3.3 Å apart.", "This is the lowest state found from 16 collinear starts. The list's distances and energies, per Ni, are from rougher runs with fewer k-points, on the structure relaxed from parallel spins. With the full k-points, and relaxed only where that promised a gain, this state lies 7.5 meV per Ni below parallel spins. Relaxing this order promised next to no gain, so its structure is the one to which the parallel start relaxed. The list leaves out further states, from −4.0 up."]}}